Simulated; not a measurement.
{"formula": "La2Pt6Sb", "space_group": "C2/m", "property": "relaxed structure and formation energy", "method": {"name": "r²SCAN", "program": "our DFT code", "known_error": "On alloys and other crystals with few anions or none in our tests, it missed measured formation enthalpies by 0.05 eV per atom and volumes by 1.5% on average. Its competing phases and elements may have used any of our builds. Put on one zero, their energies agreed within 0.13 meV per atom in nine of ten, but about one magnetic run in fifty ended in another state."}, "notes": ["A learned potential took the relaxation's first steps, and DFT finished it. No distortion of lower symmetry was looked for, except any that an order of spins or orbitals brings, so the crystal may be unstable against one.", "The values with spin–orbit coupling rest on a further run, with no atom moved. All the others leave it out. In our tests on six compounds, our DFT code and VASP differed by 0.01 eV per atom on average in the coupling's effect on the formation energy.", "The hull is built from a list of measured and predicted phases of these elements, in the same method. Most of those were relaxed by a learned potential and then loosely by DFT, which in a few left the potential's cell as it was.", "In our tests the cohesive energies of 22 transition metals missed by 0.4 eV per atom on average, and a compound carries its elements' errors in proportion.", "The states at the Fermi level are averaged over about 0.1 eV.", "A label such as Pt1 counts that element's sites, in the structure's order.", "The formation energy is relative to double hcp La, fcc Pt and rhombohedral Sb.", "Our list of phases has no other structure of this formula, so none was compared."], "values": {"formation_energy_eV_per_atom": -0.951, "energy_above_hull_meV_per_atom": 48, "cohesive_energy_eV_per_atom": 5.89, "band_gap_eV": 0.0, "states_at_fermi_level_per_eV_per_atom": 0.39, "unenhanced_sommerfeld_coefficient_mJ_per_K2_per_mol_of_atoms": 0.92, "density_g_per_cm3": 14.41, "volume_Å3_per_atom": 20.1, "magnetic_order": "none", "formation_energy_with_spin_orbit_eV_per_atom": -0.909, "band_gap_with_spin_orbit_eV": 0.0, "states_at_fermi_level_with_spin_orbit_per_eV_per_atom": 0.44, "dimensions_of_bonding": 3, "is_polar": false, "nearest_neighbours_Å": {"Pt–Sb": 2.63, "La–Pt": 3.02}, "neighbours": {"La": "11 Pt at 3.02 to 3.64 Å, 3 Sb (2 at 3.46 and 1 at 3.54 Å) and 3 La (1 at 3.84 and 2 at 3.95 Å)", "Pt1": "1 Sb at 2.63 Å, 7 Pt at 2.75 to 3.02 Å and 3 La (2 at 3.04 and 1 at 3.49 Å)", "Pt2": "1 Sb at 2.67 Å, 6 Pt at 2.75 to 3.02 Å and 4 La at 3.02 to 3.64 Å", "Sb": "6 Pt (2 at 2.63 and 4 at 2.67 Å) and 6 La (4 at 3.46 and 2 at 3.54 Å) [icosahedron]"}, "lowest_mixture_of_other_formulas": [{"formula": "LaPt5", "space_group": "P6/mmm", "share_of_atoms": 0.667, "formation_energy_eV_per_atom": -0.83, "structure_is_from": "the Materials Project"}, {"formula": "LaPtSb", "space_group": "P6_3mc", "share_of_atoms": 0.333, "formation_energy_eV_per_atom": -1.339, "structure_is_by_analogy": true}], "energy_above_that_mixture_meV_per_atom": 48}, "structure": {"cell": {"a": 10.009, "b": 5.752, "c": 6.465, "beta": 103.58}, "sites": [["La", "4i", 0.363, 0, 0.1638], ["Pt", "4i", 0.12, 0, 0.6794], ["Pt", "8j", 0.1426, 0.2586, 0.3184], ["Sb", "2a", 0, 0, 0]], "relaxed_in": "r²SCAN", "before_relaxation": {"source": "a calculated one from the Alexandria database", "space_group": "C2/m", "cell": {"a": 10.054, "b": 5.804, "c": 6.474, "beta": 103.32}, "sites": [["La", "4i", 0.3622, 0, 0.1633], ["Pt", "4i", 0.1207, 0, 0.6791], ["Pt", "8j", 0.1415, 0.2603, 0.3179], ["Sb", "2a", 0, 0, 0]]}}, "notes_on_the_results": {"notes": ["No lower state came from starting with parallel spins."]}, "run_times": {"relaxation_and_ground_state": ["The learned potential PET-MAD, first guess at the structure, which DFT may not use (9 atoms): 9 s on 4 vCPUs (AMD EPYC).", "Our DFT code, r²SCAN single point, 2 runs (9 atoms): 12 s (48 k-points, spin-polarised) and 12 s (180 k-points, light settings) on 4 vCPUs (AMD EPYC).", "Our DFT code, r²SCAN single point, 3 runs (9 atoms): from 5 s (180 k-points, spin-polarised, light settings) to 12 s (480 k-points) on 16 vCPUs (AMD EPYC), summing to 28 s.", "Our DFT code, r²SCAN relaxation, 2 runs (9 atoms): 19 s (245 k-points, 7 steps) and 23 s (480 k-points, 4 steps) on 16 vCPUs (AMD EPYC).", "Our DFT code, r²SCAN single point with band energies (9 atoms, 245 k-points, bands at 375 k-points): 16 s on 16 vCPUs (AMD EPYC).", "Our DFT code, r²SCAN single point with density of states (9 atoms, 100 k-points, 800-point k-mesh for the density of states): 13 s on 16 vCPUs (AMD EPYC).", "Our DFT code, r²SCAN+SOC single point with density of states (9 atoms, 100 k-points, 800-point k-mesh for the density of states): 39 s on 16 vCPUs (AMD EPYC).", "Together these used 39 vCPU-minutes."]}}